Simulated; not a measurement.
{"formula": "DyPdZn", "space_group": "P-62m", "property": "surface energy and work function", "of": {"face": "(0 0 0 1)", "terminations": ["Pd2Zn3, with Dy3Pd at 1.91 Å beneath it as cut", "Dy3Pd, with Pd2Zn3 at 1.91 Å beneath it as cut"]}, "method": {"name": "r²SCAN on a slab", "program": "our DFT code", "known_error": "In our r²SCAN tests, work functions were 0.2 eV too low on average and up to 0.7 (37 faces of 16 crystals), and five elements' mean surface energies within 21% of measurement; compounds' are untested."}, "notes": ["The surface stress is rough: in our test on one face of a metal, it went from 0.8 to 1.9 N/m with the mesh and the thickness.", "The cut breaks 19.8 Dy–Zn (3.14 to 3.20 Å), 13.2 Dy–Pd (2.91 Å) and 6.6 Pd–Zn (2.63 Å) bonds per nm², for the two new faces together.", "The slab's two sides differ, so its energy and stress are their means, and any pair of numbers is in the order of the terminations.", "The slab is bare and stoichiometric. A learned potential (PET-OMat) chose its cut and starting positions, from which r²SCAN relaxed it, with its middle held. A reconstruction may have been missed, and no other thickness was tried.", "The remaining notes are on the crystal's structure and ground state.", "A real form can lie above another if it is made at high pressure or temperature. DFT can also misrank two forms, as r²SCAN puts rutile above anatase, and hcp Co above bcc.", "Dy is calculated as trivalent, with its 4f electrons held in the core, so their moment and levels are left out. Its PAW file is pslibrary's, regenerated with an added f projector that was set by agreement with VASP."], "caution": "The crystal's structure or ground state is in some doubt; see the notes after the results.", "values": {"mean_surface_energy_J_per_m2": 1.32, "work_function_eV": [4.06, 3.3], "mean_tensile_surface_stress_averaged_over_directions_N_per_m": 0.6, "outer_atoms_move_out_from_slab_middle_A": [{"Pd": -0.1, "Zn": -0.09}, {"Dy": -0.14, "Pd": -0.07}]}, "structure": {"cell": {"a": 7.238, "c": 3.823}, "sites": [["Dy", "3f", 0.4054, 0, 0], ["Pd", "1a", 0, 0, 0], ["Pd", "2d", "1/3", "2/3", 0.5], ["Zn", "3g", 0.7502, 0, 0.5]], "relaxed_in": "r²SCAN", "starting_structure": "a calculated one from the Materials Project", "slab": {"atoms": 27, "thickness_A": 11.5, "surface_cell": {"a": 7.24, "b": 7.24, "gamma": 120.0}}}, "ground_state": {"method": "r²SCAN", "program": "our DFT code", "energy_above_hull_meV_per_atom": 12, "magnetic_order_without_4f_moments": "none"}, "notes_on_the_results": {"notes": ["The remaining notes are on the crystal's structure and ground state.", "The crystal lies 12 meV per atom above another structure of this formula, one built by analogy with a form of YPdZn, in space group Pnma."]}, "run_times": {"this_property": ["The learned potential PET-OMat, first guess at the structure, which DFT may not use (9 atoms): 14 s on 4 vCPUs (AMD EPYC).", "The learned potential PET-OMat, screening and relaxations of candidate slabs, 3 runs (at most 112 atoms): from 27 s (1 face) to 5.1 min (10 faces) on 16 vCPUs (AMD EPYC), summing to 6.4 min.", "Our DFT code, r²SCAN relaxation in a fixed cell, 4 runs (cell with vacuum): from 27 s (27 atoms, 25 k-points, 5 steps) to 83 s (36 atoms, 30 k-points, 4 steps) on 16 vCPUs (AMD EPYC), summing to 3.0 min.", "Our DFT code, r²SCAN single point, 5 runs: from 31 s (27 atoms, 64 k-points, cell with vacuum) to 95 s (36 atoms, 60 k-points, cell with vacuum) on 16 vCPUs (AMD EPYC), summing to 4.9 min.", "Our DFT code, r²SCAN single point, 3 runs (9 atoms): from 37 s (1,088 k-points) to 2.4 min (1,225 k-points) on 4 vCPUs (AMD EPYC), summing to 5.3 min.", "Together these used 4.2 vCPU-hours.", "These runs were for 4 cuts of its faces together."]}}